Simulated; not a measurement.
{"formula": "Ba2CaAsO6", "space_group": "Fm-3m", "property": "magnetic ordering temperature, exchange couplings and magnons", "method": {"name": "r²SCAN linear response, with a classical Monte Carlo", "program": "The DFT code and UppASD 6.0.2"}, "notes": ["These values belong to the calculated collinear order, which may well not be the real one, and another order would have others.", "The spins are turned slightly, with all the electrons free to relax, and the energy is mapped on E = −Σ J e·e over pairs of unit vectors, so a positive J favours parallel spins.", "The Curie–Weiss temperature is much rougher than an ordering temperature, and can have the wrong sign where couplings compete.", "A coupling's neighbours are the number of such pairs that an atom of its first site has, on average.", "The remaining notes are on the crystal's structure and ground state.", "r²SCAN can give a metal moments that are too large, or that the real one lacks, and can choose the wrong order."], "caution": "Some of these results are doubtful; see the notes after them.", "structure": {"cell": {"a": 8.249}, "sites": [["Ba", "8c", 0.25, 0.25, 0.25], ["Ca", "4a", 0, 0, 0], ["As", "4b", 0.5, 0.5, 0.5], ["O", "24e", 0.277, 0, 0]], "relaxed_in": "r²SCAN", "starting_structure": "a calculated one from the Alexandria database"}, "values": {"curie_temperature_K": 108, "mean_field_temperature_K": 158, "curie_weiss_temperature_K": 158, "model_keeps_the_order": true, "magnon_bandwidth_meV": 669, "spin_wave_stiffness_meV_Å2": 611, "exchange_stiffness_pJ_per_m": 1.7, "mean_spins_with_what_they_induce_μB": {"O": 0.17}, "chief_couplings": [{"pair": "O–O", "distance_Å": 2.6, "neighbours": 4, "J_meV": 4.3}, {"pair": "O–O", "distance_Å": 3.23, "neighbours": 4, "J_meV": 2.1}, {"pair": "O–O", "distance_Å": 3.68, "neighbours": 1, "J_meV": 10.1}, {"pair": "O–O", "distance_Å": 4.15, "neighbours": 4, "J_meV": 1.5}, {"pair": "O–O", "distance_Å": 5.06, "neighbours": 16, "J_meV": -0.7}, {"pair": "O–O", "distance_Å": 5.83, "neighbours": 8, "J_meV": 0.9}, {"pair": "O–O", "distance_Å": 5.83, "neighbours": 4, "J_meV": 0.2}]}, "ground_state": {"method": "r²SCAN", "program": "dft", "energy_above_hull_meV_per_atom": 111, "magnetic_order": "ferromagnetic"}, "notes_on_the_results": {"notes": ["No d or f shell in it has a moment of over 0.25 μB, so the model takes the atoms with the largest moments for its spins. Such moments needn't act as rigid spins, so its temperatures may be far off.", "An oxide or a halide without a gap is often a false metal, whose couplings can be far from the real crystal's.", "In this calculation it is a metal.", "All of one atom's couplings add up to: O +40.8 meV. The model fades them out between 12 and 24 Å, and each sum is of the faded ones, though the chief couplings are given whole.", "In the model this order is stable against every small turn, so no spiral, canting or other order lies lower.", "Moments this small change their size as they turn, which the model leaves out, so the temperatures may be wrong by a factor of two or more.", "The magnons are from linear spin-wave theory without anisotropy. The higher magnons would be broadened by the electrons' spin flips. The model holds these small moments at a fixed size, so its magnons may be far off.", "The response is on a k-mesh of 729 points, with a smearing of 0.1 eV.", "A metal's distant couplings converge slowly. In our test on 142 metals of up to 16 atoms, by the force theorem, a k-mesh 1.5 times as fine, with the couplings faded out by 36 Å, changed the mean-field temperature by a median 1%. It changed those stiffnesses and magnon speeds that we would give as values by a median 3%, and one in ten by over 14%, and it reversed the order's stability against small turns in 9 of the metals.", "The remaining notes are on the crystal's structure and ground state.", "The crystal's carriers and moments are those of holes in its anions' p bands. A functional without exact exchange spreads such holes too far, and so can a hybrid on the same symmetric structure. A real crystal would probably trap them, on single anions or in bonds between two, and not be a magnetic metal."]}, "run_times": {"this_property": ["r²SCAN single point (10 atoms, 5×5×5 k-mesh, spin-polarised, light settings): 4 s on 4 vCPUs (AMD EPYC).", "r²SCAN single point with exchange couplings (10 atoms, 9×9×9 k-mesh, spin-polarised): 9.5 min on 4 vCPUs (Intel Xeon).", "UppASD, classical Heisenberg Monte Carlo temperature scan with the model's ground state and spin waves (6 spins and 7,254 couplings per cell, supercells of some thousands of spins): 5.8 min on 4 vCPUs (AMD EPYC).", "Together these used 61 vCPU-minutes."]}}